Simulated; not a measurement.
{"formula": "BiCu3S3", "space_group": "P2_12_12_1", "property": "relaxed structure and ground state", "method": {"name": "SCAN", "program": "VASP 6.6.1", "in_general": "The crystal is relaxed with density functional theory in VASP, a plane-wave PAW code, using SCAN, a meta-GGA functional, with spin. DFT starts from a learned potential's guess (PET-MAD or PET-OMat) where that lies near the starting structure, and from the starting structure too where the guess goes far. A few collinear magnetic orders are tried wherever a moment survives, and the relaxation keeps the starting symmetry unless such an order lowers it. All this is at 0 K, for perfectly ordered crystals, without zero-point energy, spin–orbit coupling, a Hubbard U or long-range dispersion forces. VASP gives the energies, forces and stresses, and our own optimiser moves the atoms and the cell, with the stress corrected for the finite cutoff.", "caveats": ["Spin–orbit coupling, which is left out, may narrow or close this gap. In our tests on 266 insulators with bismuth, pooled over methods from PBE and r²SCAN to hybrids and G₀W₀, it took 0.45 eV off the gap in the median, and up to 1.7."]}, "structure": {"cell": {"a": 6.735, "b": 7.516, "c": 10.475}, "sites": [["Bi", "4a", 0.1329, 0.1836, 0.2616], ["Cu", "4a", 0.0302, 0.5503, 0.5476], ["Cu", "4a", 0.0744, 0.1953, 0.598], ["Cu", "4a", 0.1365, 0.3571, 0.9143], ["S", "4a", 0.0819, 0.8048, 0.4276], ["S", "4a", 0.0973, 0.8225, 0.0653], ["S", "4a", 0.107, 0.5552, 0.7545]], "relaxed_in": "SCAN", "starting_structure": "a measured one from the Crystallography Open Database", "before_relaxation": {"space_group": "P2_12_12_1", "cell": {"a": 6.716, "b": 7.723, "c": 10.395}, "sites": [["Bi", "4a", 0.1286, 0.1972, 0.256], ["Cu", "4a", 0.0263, 0.5573, 0.5356], ["Cu", "4a", 0.0784, 0.1904, 0.6047], ["Cu", "4a", 0.1376, 0.3518, 0.9017], ["S", "4a", 0.0862, 0.8214, 0.4305], ["S", "4a", 0.0922, 0.8177, 0.0633], ["S", "4a", 0.1092, 0.5542, 0.7462]]}}, "values": {"volume_Å3_per_atom": 18.94, "density_g_per_cm3": 6.21, "formation_energy_eV_per_atom": -0.237, "band_gap_eV": 0.82, "least_direct_gap_eV": 0.95, "magnetic_order": "none"}, "measured": ["Measured at an unlisted temperature: a = 6.716 Å, b = 7.723 Å and c = 10.395 Å (Kocman and Nuffield, Acta Crystallographica B, 1973; COD 9007578). The relaxed volume is 1.6% smaller. In the measured cell, the relaxed fractional coordinates put every atom within 0.14 Å of its measured place."], "notes_on_the_results": {"notes": ["Relaxed BiCu₃S₃: space group P2_12_12_1, 28 atoms in the primitive cell, 18.94 Å³ per atom, 6.21 g/cm³", "Neighbours: Bi has 5 S (3 at 2.60 to 2.63 and 2 at 3.35 to 3.41 Å) [BiS₃ trigonal pyramid; 2 more S at 3.66 to 3.67 Å]. Cu1 has 4 S (3 at 2.23 to 2.32 and 1 at 3.22 Å) and 3 Cu (1 at 2.60, 1 at 2.73 and 1 at 2.74 Å) [CuS₄, with angles of 85 to 128°; 1 more S at 3.76 Å]. Cu2 has 4 S (3 at 2.23 to 2.27 and 1 at 3.17 Å) and 2 Cu at 2.74 and 2.91 Å [CuS₃ trigonal plane; 1 more S at 3.43 Å]. Cu3 has 3 S (2 at 2.25 and 1 at 2.26 Å) and 3 Cu (1 at 2.60, 1 at 2.73 and 1 at 2.91 Å). S1 has 4 Cu (3 at 2.25 to 2.32 and 1 at 3.22 Å) and 2 Bi at 2.62 and 3.35 Å. S2 has 3 Cu (1 at 2.24, 1 at 2.25 and 1 at 2.27 Å) and 2 Bi at 2.60 and 3.41 Å. S3 has 4 Cu (2 at 2.23, 1 at 2.25 and 1 at 3.17 Å) and 1 Bi at 2.63 Å. The shortest Bi–Cu distance is 3.44 Å.", "DFT ends in this structure from the starting structure.", "Formation energy: −0.237 eV per atom, from rhombohedral Bi (space group R-3m), fcc Cu (space group Fm-3m) and orthorhombic S₈ (space group Fddd).", "Magnetism: no moments survive from a start with parallel spins.", "Band gap (SCAN): 0.82 eV, indirect, from Γ to a point near k = (0.5, 0.17, 0.5). The least direct gap is 0.95 eV, at a point near k = (0, 0.11, 0). Spin–orbit coupling, which is left out, may narrow or close this gap. In our tests on 266 insulators with bismuth, pooled over methods from PBE and r²SCAN to hybrids and G₀W₀, it took 0.45 eV off the gap in the median, and up to 1.7. Here k is in the reciprocal axes of the conventional cell."]}, "run_times": {"this_calculation": ["The learned potential PET-MAD, first guess at the structure, which DFT may not use (28 atoms): 15 s on 4 vCPUs (Intel Xeon).", "VASP, SCAN single point, 7 runs (28 atoms): from 4.6 min (12 k-points, spin-polarised, light settings) to 17 min (64 k-points) on 16 vCPUs, summing to 72 min.", "The learned potential PET-OMat, finite-difference Hessian to precondition DFT's relaxation, 3 runs (28 atoms): 10 to 17 s each on 4 vCPUs (AMD EPYC), summing to 43 s.", "VASP, SCAN relaxation, 3 runs (28 atoms): from 24 min (24 k-points, 3 steps) to 39 min (24 k-points, 9 steps) on 16 vCPUs (AMD EPYC), summing to 96 min.", "VASP, SCAN single point with band energies (28 atoms, 36 k-points, bands at 118 k-points): 41 min on 16 vCPUs (AMD EPYC).", "Together these used 56 vCPU-hours."]}}